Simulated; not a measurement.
{"formula": "Y5As4S", "space_group": "I4/m", "property": "relaxed structure and formation energy", "method": {"name": "r²SCAN", "program": "dft", "known_error": "On compounds other than oxides and halides in our tests, it missed measured formation enthalpies by 0.06 eV per atom and volumes by 1.6% on average. Its competing phases and elements may have used any of our builds. Put on one zero, their energies agreed within 0.13 meV per atom in nine of ten, but about one magnetic run in fifty ended in another state."}, "notes": ["A learned potential took the relaxation's first steps, and DFT finished it. No distortion of lower symmetry was looked for, except any that an order of spins or orbitals brings, so the crystal may be unstable against one.", "The hull is built from a list of measured and predicted phases of these elements, in the same method. Most of those were relaxed by a learned potential and then loosely by DFT, which in a few left the potential's cell as it was.", "In our tests the cohesive energies of 22 transition metals missed by 0.4 eV per atom on average, and a compound carries its elements' errors in proportion.", "The states at the Fermi level are averaged over about 0.1 eV.", "A label such as Y1 counts that element's sites, in the structure's order.", "The formation energy is relative to hcp Y (ferromagnetic in r²SCAN, unlike the real metal; the moments lower that metal by about 40 meV per Y atom), black As (not its usual form) and orthorhombic S₈."], "structure": {"cell": {"a": 9.122, "c": 5.767}, "sites": [["Y", "2a", 0, 0, 0], ["Y", "8h", 0.1994, 0.3995, 0], ["As", "8h", 0.0996, 0.7013, 0], ["S", "2b", 0, 0, 0.5]], "relaxed_in": "r²SCAN", "before_relaxation": {"source": "a guess, made by putting other elements into another crystal's structure, and relaxing or resizing it with learned potentials", "space_group": "I4/m", "cell": {"a": 9.123, "c": 5.769}, "sites": [["Y", "2a", 0, 0, 0], ["Y", "8h", 0.1992, 0.3999, 0], ["As", "8h", 0.1001, 0.7015, 0], ["S", "2b", 0, 0, 0.5]]}}, "values": {"formation_energy_eV_per_atom": -1.945, "energy_above_hull_meV_per_atom": 0, "cohesive_energy_eV_per_atom": 5.45, "band_gap_eV": 0.0, "states_at_fermi_level_per_eV_per_atom": 0.19, "unenhanced_sommerfeld_coefficient_mJ_per_K2_per_mol_of_atoms": 0.44, "density_g_per_cm3": 5.37, "volume_Å3_per_atom": 23.99, "magnetic_order": "none", "dimensions_of_bonding": 3, "is_polar": false, "nearest_neighbours_Å": {"Y–As": 2.87, "Y–S": 2.88}, "neighbours": {"Y1": "4 As at 2.87 Å and 2 S at 2.88 Å [YAs₄S₂ octahedron]", "Y2": "5 As (4 at 2.88 and 1 at 2.90 Å) and 1 S at 2.89 Å [YAs₅S octahedron]", "As": "6 Y (1 at 2.87, 4 at 2.88 and 1 at 2.90 Å)", "S": "6 Y (2 at 2.88 and 4 at 2.89 Å)"}, "lowest_mixture_of_other_formulas": [{"formula": "Y6As5S", "space_group": "C2/m", "share_of_atoms": 0.6, "formation_energy_eV_per_atom": -1.928, "structure_is_from": "Alexandria"}, {"formula": "Y4As3S", "space_group": "I4/mmm", "share_of_atoms": 0.4, "formation_energy_eV_per_atom": -1.969, "structure_is_from": "Alexandria"}], "energy_above_that_mixture_meV_per_atom": -1}, "notes_on_the_results": {"notes": ["Through its 4 As and 2 S, Y1 shares edges with 12 Y, and corners with 6 Y (Y–S/As–Y 180°). Through its 5 As and 1 S, Y2 shares edges with 12 Y, and corners with 6 Y (Y–As/S–Y 179 to 180°).", "Another structure of this formula, one from Alexandria in space group Immm, lies 5 meV per atom above the crystal, which counts as a tie, and has nearly the same volume.", "The relaxed crystal is itself among the listed phases, one built by analogy with a form of Y₅P₄S.", "No lower state came from starting with parallel spins."]}, "run_times": {"relaxation_and_ground_state": ["The learned potential PET-MAD, first guess at the structure, which DFT may not use (10 atoms): 8 s on 4 vCPUs (Intel Xeon).", "r²SCAN single point, 5 runs (10 atoms): from 9 s (160 k-points, light settings) to 20 s (360 k-points) on 4 vCPUs (AMD EPYC), summing to 69 s.", "r²SCAN relaxation (10 atoms, 160 k-points, 4 steps): 8 s on 16 vCPUs (AMD EPYC).", "r²SCAN single point with band energies (10 atoms, 180 k-points, bands at 125 k-points): 11 s on 16 vCPUs (AMD EPYC).", "Together these used 10 vCPU-minutes."]}}